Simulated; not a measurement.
{"formula": "Na5AtBr4", "space_group": "C2/m", "property": "refractive index and optical absorption", "method": {"name": "r²SCAN+rVV10 by independent particles, moved to HSE06's gap, without excitons, local fields, phonons or spin–orbit coupling", "program": "dft", "known_error": "In our tests on 54 crystals with direct gaps over 1.2 eV, it missed the refractive index measured below the gap by 3% on average, while Abbe numbers were about a quarter too high, and absorption near the edge was often only half the measured."}, "notes": ["If p, d or f levels of At form a band edge, spin–orbit coupling mixes them, which can shrink the spread between polarisations.", "The onsets rest on HSE06's gap, which is too narrow in such halides, and leave out excitons, which lower a real edge and so take back part of that error. In our tests on five, that gap lay from 1.5 eV under the measured edge of absorption to 0.3 above it.", "The remaining notes are on the crystal's structure and ground state.", "Nearly all the compounds of At from which the hull is built are copies of like elements' compounds, so a missing competing phase is likelier than usual.", "Spin–orbit coupling, left out unless a result names it, is strong in At. In our r²SCAN tests it raised four astatides' formation energies by 0.2 eV per At atom, lowered KAtF₄'s by as much, and narrowed the astatides' gaps by up to 0.9 eV.", "The gap in r²SCAN+rVV10 is typically 20 to 30% too narrow, by our tests.", "With spin–orbit coupling a gap in r²SCAN+rVV10 is usually too narrow, so it needn't be nearer the real one than the gap without."], "caution": "Some of these results are doubtful; see the notes after them.", "values": {"refractive_index_at_long_wavelengths": 1.77, "electronic_permittivity": 3.12, "refractive_index_at_589_nm": 1.8, "birefringence_at_long_wavelengths": 0.006, "birefringence_at_589_nm": 0.008, "abbe_number": 28, "onset_of_direct_absorption_at_1_per_μm_eV": 4.44, "onset_above_band_gap_eV": 0.6, "onset_of_direct_absorption_at_10_per_μm_eV": 5.68, "direct_absorption_at_589_nm_per_μm": 0, "efficiency_of_an_ideal_solar_cell_0.5_μm_thick_by_direct_absorption_percent": 0.0}, "structure": {"cell": {"a": 14.153, "b": 4.281, "c": 10.486, "beta": 119.34}, "sites": [["Na", "2a", 0, 0, 0], ["Na", "4i", 0.2059, 0, 0.8152], ["Na", "4i", 0.3899, 0, 0.612], ["At", "2c", 0, 0, 0.5], ["Br", "4i", 0.2006, 0, 0.2927], ["Br", "4i", 0.4014, 0, 0.0969]], "relaxed_in": "r²SCAN+rVV10", "starting_structure": "a guess, made by putting other elements into another crystal's structure, with its cell estimated from like compounds, by learned potentials and a fit to DFT's volumes"}, "ground_state": {"method": "r²SCAN+rVV10", "program": "dft", "energy_above_hull_meV_per_atom": 17, "magnetic_order": "none"}, "notes_on_the_results": {"notes": ["Every transition is moved up by 0.35 eV, which makes the least direct gap 3.86 eV, as in HSE06. That is also its band gap, to within 0.02 eV.", "The transition across r²SCAN+rVV10's least direct gap, at Γ, is allowed: its Kane energy 2|p|²/m is 1.18 eV, as a mean over polarisations.", "Direct absorption that is under 1 per μm, but can still matter in a thick piece, begins at the least direct gap of 3.86 eV.", "Some polarisation reaches 1 per μm at 3.91 eV, and at 4.71 eV all of them do, a spread of 0.80 eV. The first polarisation lies along b and the last at 5° from c, 90° apart.", "Up to 11 eV, the mean ε₂, smoothed by 0.1 eV, has peaks of 5.2 at 7.9 eV and 4.7 at 10.3 eV.", "Spin–orbit coupling, which is left out, narrows the least direct gap by 0.55 eV, and may move the onsets by as much."]}, "run_times": {"this_property": ["HSE06 single point with band energies (10 atoms, 24 k-points, bands at 2 k-points): 23 s on 16 vCPUs (Intel Xeon).", "r²SCAN+rVV10 single point with independent-particle optics, 2 runs (10 atoms, 81 k-points): 33 s (1 k-point for the optics, 25 empty bands) and 13 min (50 empty bands, k·p interpolation between the k-points) on 4 vCPUs (Intel Xeon).", "Together these used 61 vCPU-minutes."]}}